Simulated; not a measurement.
{"formula": "Ba2LaNb5O15", "space_group": "P4/mbm", "property": "orbital make-up of the electronic states", "method": {"name": "r²SCAN, with Löwdin's projections of the states", "program": "our DFT code", "known_error": "In our tests on 61 crystals, our DFT code and VASP agreed within 0.05 eV on a centre and 1 point on a share nine times in ten, but another choice of orbitals often changes a share by 10 to 60% of itself, and typically moves a centre by 0.1 eV, or by 0.3 for an early metal's d and 0.7 for a metal's p."}, "notes": ["Our DFT code projects the states on free atoms' orbitals, made orthogonal by Löwdin's method, and our own script averages over energy, so counts and shares are approximate.", "A shell's centre is the mean energy of the middle 80% of its filled states, over all its element's atoms, and its marks are the means around their 10% and 90% points. Its count includes its share of the bonds, so a formally empty shell has one too.", "What a shell has below the lowest energy that is counted, as in the 2s bands of N, O and F, is left out, so its count can be short.", "Energies are from the Fermi level, and states are counted down to −12 eV, or −17 for Ba 5p. A shell may have gaps between its marks, so its centre is a mean and needn't be a level. Weight in a distant band can pull a mark far out, and the centre too.", "Densities of states are of both spins, and are converged to about 5%, except beside narrow peaks and in dips. Those at the Fermi level are averaged over about 0.1 eV, so beside a steep edge they take in its tail.", "The rest of the states lies in shells that aren't named, such as most elements' outer s, or in no orbital, as between the atoms. Most metals' empty p shells aren't projected on, so their neighbours' counts and shares take in part of that weight.", "The empty d shell of Ba is projected on for the shares, and not for the counts.", "The d shells of Ba and La are wide enough to take in part of the neighbours' states, so their weight in the filled states and at the Fermi level can be too high.", "The f shell of La is empty in the free atom, so its count is mixed in from other states, and its weight in the filled states and at the Fermi level depends much on the projection.", "These states are calculated without spin–orbit coupling, which would split Ba 5p."], "values": {"filled_shells": {"Ba 5p": {"electrons_per_atom": 5.9, "centre_eV": -14.11, "lower_mark_eV": -14.3, "upper_mark_eV": -13.3}, "La 5d": {"electrons_per_atom": 1.1, "centre_eV": -6.0, "lower_mark_eV": -7.7, "upper_mark_eV": -4.1}, "La 4f": {"electrons_per_atom": 0.2, "centre_eV": -4.56, "lower_mark_eV": -6.9, "upper_mark_eV": -1.3}, "Nb 4d": {"electrons_per_atom": 2.6, "centre_eV": -6.43, "lower_mark_eV": -8.2, "upper_mark_eV": -1.5}, "O 2p": {"electrons_per_atom": 4.9, "centre_eV": -5.56, "lower_mark_eV": -7.7, "upper_mark_eV": -3.9}}, "states_at_the_fermi_level_per_eV_per_atom": 0.15, "mean_states_per_eV_per_atom_in_ranges_from_the_fermi_level": {"−1.5 to 0 eV": 0.058, "−0.3 to 0 eV": 0.15, "0 to 0.3 eV": 0.22, "0 to 1.5 eV": 0.53}, "shares_at_the_fermi_level_percent": {"Nb 4d": 83, "O 2p": 12, "La 4f": 2, "Ba 5d": 1, "La 5d": 1, "the rest": 2}, "states_at_the_fermi_level_per_eV_per_atom_of_its_element": {"Ba 5d": 0.018, "La 5d": 0.028, "La 4f": 0.063, "Nb 4d": 0.59, "O 2p": 0.028}}, "structure": {"cell": {"a": 12.585, "c": 3.987}, "sites": [["Ba", "4g", 0.1666, 0.6666, 0], ["La", "2a", 0, 0, 0], ["Nb", "2c", 0, 0.5, 0.5], ["Nb", "8j", 0.0783, 0.2123, 0.5], ["O", "2d", 0, 0.5, 0], ["O", "4h", 0.2764, 0.7764, 0.5], ["O", "8i", 0.0781, 0.2014, 0], ["O", "8j", 0.0073, 0.6587, 0.5], ["O", "8j", 0.0627, 0.8677, 0.5]], "relaxed_in": "r²SCAN", "starting_structure": "a calculated one from the Materials Project"}, "ground_state": {"method": "r²SCAN", "program": "our DFT code", "energy_above_hull_meV_per_atom": 5, "magnetic_order": "none"}, "notes_on_the_results": {"notes": ["Within 1.5 eV of the Fermi level the density of states, per eV and atom and averaged over about 0.1 eV, is highest (0.97) at +1.45 eV. Unaveraged, it is under 0.002, as in a gap or a very light band, from about −3.28 to −0.78 eV.", "The remaining notes are on the crystal's structure and ground state.", "The ground state's Fermi level lies about 0.7 eV above a gap of about 2.6 eV, with 4 electrons between them for every 46 atoms."]}, "run_times": {"this_property": ["Our DFT code, r²SCAN single point with density of states, 2 runs (46 atoms, 81 k-points, 612-point k-mesh for the density of states): 5.4 to 6.0 min each on 16 vCPUs (Intel Xeon).", "Of these, the runs added for the analysis of the shells (methods run: r²SCAN) used 97 vCPU-minutes.", "Of these, the runs added for the analysis of the Fermi level (methods run: r²SCAN) used 87 vCPU-minutes.", "A calculation may also rest on runs that weren't added for it."]}}